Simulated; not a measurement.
{"material": "amorphous Ta₀.₇La₀.₃O₂.₂ on monolayer WSe₂", "family": "amorphous insulators on monolayer channels", "design": {"channel": "WSe2", "host": "Ta", "guest": "La", "share": 0.3, "nitrogen": 0}, "what": "one cell of amorphous Ta₀.₇La₀.₃O₂.₂", "formula": "La9Ta21O66", "method": "Quenched from the melt with the learned potential PET-MAD, which also gave the vibrations, and relaxed with its cell in r²SCAN (our DFT code). The gap with vibrations is from one snapshot, so its difference from the gap at rest is noisy. A gap is at Γ. It passes over one filled level for every 20 anions, and up to as many empty ones that are spread over fewer than ten atoms. The optical permittivity is from r²SCAN in VASP.", "check_against_measurements": {"summary": "This method failed its check, against 20 barriers for holes by photoemission on MoS₂ and WS₂ of one or more layers. A change of insulator was 1.31 eV off (root mean square), where 0.5 was allowed and predicting no change gives 1.28. The values were 1.0 eV off, and the worst, one each of TiO₂ and ZnO, 2.5 eV. Three changes of channel on silica were 0.95 eV off, against 0.57. Six conduction edges by internal photoemission were from 0.4 eV too low to 1.4 eV too high. These figures are from before hydrogen was tethered to the anions in the melt. The channel's gap, which the barrier for electrons subtracts, is unchecked, as are the density, the permittivity and the bonds.", "properties": {}}, "caveats": ["By our own rule, a cell is partly crystallised if its cations' strongest Bragg peak is over half a perfect crystal's. Glassy ones have 0.15 to 0.4 of it, and some lie between.", "The hybrid's gaps of these glasses can miss those of real films by about 2 eV either way. Silica's is 9.9 eV against a measured 8.9 (Afanas'ev and Stesmans, 2000)."], "quench_ps": 13.8, "partly_crystallised": false, "density_g_cm3": 6.981, "optical_permittivity_zz": 3.92, "gap_ev": {"r2scan": 3.96, "hse06": 5.025, "dielectric_dependent_pbe0": 5.841, "dielectric_dependent_pbe0_with_vibrations": 5.725}, "cations": {"La": {"anions_around": 7.556, "median_bond_angstrom": 2.514}, "Ta": {"anions_around": 5.571, "median_bond_angstrom": 1.948}}, "largest_force_left_ev_angstrom": 0.038, "structure_from_learned_potential": {"lattice_angstrom": [[11.334, 0.0, 0.0], [0.0, 11.334, 0.0], [0.0, 0.0, 11.334]], "sites_fractional": [["La", 0.3725, 0.0416, 0.4661], ["O", 0.3024, 0.4588, 0.219], ["O", 0.2667, 0.5944, 0.0407], ["O", 0.4383, 0.835, 0.4082], ["Ta", 0.8329, 0.4487, 0.12], ["Ta", 0.6021, 0.1402, 0.8723], ["Ta", 0.0409, 0.1535, 0.2467], ["Ta", 0.3439, 0.7346, 0.0408], ["O", 0.8717, 0.2134, 0.6347], ["O", 0.1962, 0.0364, 0.8728], ["O", 0.3166, 0.0416, 0.086], ["Ta", 0.3214, 0.4208, 0.0578], ["O", 0.0365, 0.5912, 0.5289], ["O", 0.1804, 0.574, 0.7437], ["O", 0.8149, 0.5871, 0.4084], ["Ta", 0.0263, 0.2391, 0.6632], ["Ta", 0.5156, 0.2956, 0.6373], ["O", 0.6673, 0.7574, 0.4551], ["La", 0.4533, 0.3676, 0.327], ["O", 0.6249, 0.6281, 0.8649], ["O", 0.2108, 0.6914, 0.3856], ["O", 0.7092, 0.5748, 0.1717], ["O", 0.9508, 0.64, 0.7487], ["O", 0.9872, 0.3796, 0.7853], ["O", 0.3768, 0.2937, 0.738], ["La", 0.0894, 0.7864, 0.8159], ["O", 0.9084, 0.8889, 0.7825], ["O", 0.5937, 0.0085, 0.462], ["Ta", 0.7278, 0.149, 0.1644], ["La", 0.8764, 0.8702, 0.1736], ["La", 0.7782, 0.1181, 0.4765], ["O", 0.4084, 0.2815, 0.1066], ["O", 0.8785, 0.9513, 0.5451], ["O", 0.9522, 0.4814, 0.2207], ["La", 0.7487, 0.4608, 0.8044], ["La", 0.4069, 0.5742, 0.7758], ["O", 0.5873, 0.1905, 0.2591], ["Ta", 0.3039, 0.1434, 0.7877], ["O", 0.6392, 0.4616, 0.3766], ["O", 0.0834, 0.1614, 0.0561], ["Ta", 0.3692, 0.6572, 0.4424], ["O", 0.3304, 0.0513, 0.6626], ["O", 0.0977, 0.988, 0.1993], ["O", 0.4321, 0.1185, 0.8906], ["O", 0.3674, 0.7462, 0.8782], ["O", 0.7255, 0.325, 0.1404], ["Ta", 0.6693, 0.6332, 0.3343], ["O", 0.4984, 0.6228, 0.3353], ["O", 0.9568, 0.1458, 0.8468], ["O", 0.7476, 0.0217, 0.2769], ["O", 0.7125, 0.0219, 0.8453], ["O", 0.3275, 0.4975, 0.4515], ["Ta", 0.0488, 0.2777, 0.9333], ["O", 0.6849, 0.7851, 0.2421], ["Ta", 0.8777, 0.0046, 0.8904], ["Ta", 0.0426, 0.5192, 0.6775], ["O", 0.4375, 0.4673, 0.9553], ["O", 0.5106, 0.7115, 0.0717], ["O", 0.1555, 0.2399, 0.7905], ["O", 0.4008, 0.682, 0.5961], ["O", 0.4325, 0.2579, 0.502], ["O", 0.0767, 0.3673, 0.5711], ["O", 0.1279, 0.2785, 0.2937], ["O", 0.8345, 0.4893, 0.6203], ["O", 0.673, 0.2834, 0.8774], ["Ta", 0.1675, 0.9932, 0.0322], ["O", 0.5597, 0.4487, 0.6879], ["Ta", 0.0446, 0.9584, 0.5093], ["La", 0.116, 0.4763, 0.3624], ["Ta", 0.1531, 0.8192, 0.2882], ["O", 0.1814, 0.3672, 0.9827], ["Ta", 0.7724, 0.4218, 0.4798], ["O", 0.0482, 0.7507, 0.1859], ["O", 0.9866, 0.0872, 0.3873], ["O", 0.8144, 0.0453, 0.0529], ["Ta", 0.5851, 0.8881, 0.3519], ["O", 0.669, 0.302, 0.5414], ["O", 0.5043, 0.9693, 0.2276], ["Ta", 0.4464, 0.1196, 0.1665], ["O", 0.0955, 0.1033, 0.5955], ["O", 0.8916, 0.2007, 0.2045], ["O", 0.0003, 0.93, 0.9867], ["O", 0.8026, 0.5499, 0.9846], ["O", 0.8717, 0.323, 0.4093], ["O", 0.5719, 0.1527, 0.7017], ["La", 0.8768, 0.7355, 0.5581], ["O", 0.2023, 0.8359, 0.9958], ["O", 0.9967, 0.8363, 0.3885], ["Ta", 0.6681, 0.6714, 0.0167], ["O", 0.2933, 0.8091, 0.1943], ["O", 0.193, 0.947, 0.412], ["O", 0.3592, 0.1592, 0.2984], ["O", 0.0808, 0.8413, 0.6199], ["O", 0.764, 0.7987, 0.0072], ["O", 0.5965, 0.1182, 0.0487], ["O", 0.9257, 0.3558, 0.0066]]}, "structure_after_r2scan": {"lattice_angstrom": [[11.01, -0.201, 0.244], [-0.201, 11.159, -0.144], [0.244, -0.144, 11.833]], "sites_fractional": [["La", 0.3636, 0.0445, 0.494], ["O", 0.297, 0.4693, 0.205], ["O", 0.265, 0.5777, 0.0119], ["O", 0.4319, 0.8304, 0.4039], ["Ta", 0.8446, 0.4457, 0.0908], ["Ta", 0.6046, 0.1639, 0.8923], ["Ta", 0.0388, 0.1536, 0.2587], ["Ta", 0.3404, 0.7253, 0.0292], ["O", 0.89, 0.1991, 0.623], ["O", 0.1792, 0.0764, 0.9093], ["O", 0.3137, 0.0407, 0.0931], ["Ta", 0.3296, 0.4046, 0.0574], ["O", 0.0301, 0.5982, 0.5171], ["O", 0.1875, 0.5973, 0.7346], ["O", 0.8188, 0.5927, 0.3815], ["Ta", 0.0441, 0.2523, 0.6398], ["Ta", 0.5227, 0.2987, 0.6401], ["O", 0.6721, 0.7632, 0.4249], ["La", 0.4294, 0.3644, 0.3312], ["O", 0.6287, 0.6294, 0.8728], ["O", 0.2127, 0.6949, 0.3812], ["O", 0.7044, 0.5582, 0.1534], ["O", 0.9461, 0.6372, 0.7297], ["O", 0.9695, 0.3988, 0.7312], ["O", 0.3659, 0.3185, 0.7362], ["La", 0.0857, 0.7889, 0.8057], ["O", 0.8958, 0.8732, 0.7939], ["O", 0.5817, 0.0095, 0.4632], ["Ta", 0.7257, 0.1466, 0.1764], ["La", 0.8769, 0.8632, 0.1866], ["La", 0.7804, 0.1164, 0.473], ["O", 0.4107, 0.2788, 0.134], ["O", 0.8755, 0.9526, 0.5527], ["O", 0.9542, 0.4772, 0.1948], ["La", 0.7683, 0.4796, 0.7898], ["La", 0.4069, 0.5647, 0.7831], ["O", 0.5896, 0.1895, 0.2695], ["Ta", 0.3, 0.177, 0.8085], ["O", 0.6447, 0.446, 0.355], ["O", 0.0646, 0.1533, 0.0855], ["Ta", 0.3689, 0.6578, 0.4455], ["O", 0.3297, 0.0679, 0.6985], ["O", 0.0923, 0.9814, 0.2071], ["O", 0.4285, 0.1627, 0.9064], ["O", 0.391, 0.7425, 0.8791], ["O", 0.7496, 0.3077, 0.1205], ["Ta", 0.6701, 0.6236, 0.3112], ["O", 0.498, 0.6078, 0.3413], ["O", 0.9326, 0.1179, 0.8896], ["O", 0.7408, 0.0008, 0.2927], ["O", 0.6967, 0.0261, 0.8654], ["O", 0.3067, 0.497, 0.439], ["Ta", 0.0502, 0.2304, 0.9431], ["O", 0.6781, 0.7697, 0.219], ["Ta", 0.845, 0.9639, 0.9161], ["Ta", 0.0586, 0.5296, 0.6563], ["O", 0.4546, 0.4504, 0.9618], ["O", 0.5051, 0.7002, 0.0704], ["O", 0.125, 0.2375, 0.7831], ["O", 0.4039, 0.6651, 0.5931], ["O", 0.432, 0.257, 0.5138], ["O", 0.1141, 0.3828, 0.5589], ["O", 0.1362, 0.2796, 0.2965], ["O", 0.7791, 0.5339, 0.595], ["O", 0.6951, 0.3019, 0.8903], ["Ta", 0.1597, 0.9826, 0.0434], ["O", 0.5664, 0.4517, 0.6943], ["Ta", 0.0459, 0.963, 0.512], ["La", 0.1015, 0.4859, 0.3492], ["Ta", 0.1552, 0.8178, 0.291], ["O", 0.2159, 0.3123, 0.9676], ["Ta", 0.7694, 0.4348, 0.4656], ["O", 0.0401, 0.7375, 0.2046], ["O", 0.9915, 0.086, 0.3975], ["O", 0.8062, 0.0319, 0.079], ["Ta", 0.5888, 0.8924, 0.3463], ["O", 0.675, 0.3042, 0.5376], ["O", 0.5105, 0.9612, 0.2198], ["Ta", 0.4416, 0.1097, 0.1794], ["O", 0.1253, 0.1143, 0.5753], ["O", 0.8773, 0.1976, 0.25], ["O", 0.9955, 0.9154, 0.9979], ["O", 0.8186, 0.5629, 0.9744], ["O", 0.9063, 0.3579, 0.4269], ["O", 0.5766, 0.1735, 0.7234], ["La", 0.8649, 0.7331, 0.5469], ["O", 0.2114, 0.8386, 0.975], ["O", 0.9957, 0.8367, 0.397], ["Ta", 0.6699, 0.6708, 0.0167], ["O", 0.2811, 0.8081, 0.1754], ["O", 0.197, 0.9459, 0.4096], ["O", 0.3572, 0.1408, 0.3149], ["O", 0.0891, 0.8576, 0.6234], ["O", 0.7633, 0.8128, 0.9981], ["O", 0.5926, 0.1297, 0.0579], ["O", 0.9549, 0.3598, 0.9819]]}, "run_times": ["r²SCAN and HSE06 on the channel in our DFT code, 2 runs (3 to 12 atoms): 24 to 45 s each on 16 vCPUs (AMD EPYC, Intel Xeon).", "melt, quench and vibrations of the glass with PET-MAD, 6 runs (96 atoms): 793 to 2,011 s each on 4 vCPUs (AMD EPYC, Intel Xeon).", "r²SCAN relaxation of the glass in our DFT code, 6 runs (96 atoms): 142 to 574 s each on 16 vCPUs (AMD EPYC, Intel Xeon).", "levels of the glass in our DFT code, once with HSE06 and twice with dielectric-dependent PBE0, 6 runs (96 atoms): 222 to 411 s each on 16 vCPUs (AMD EPYC, Intel Xeon).", "melt and quench of the film with PET-MAD, 16 runs (127 atoms): 1,519 to 6,025 s each on 4 vCPUs (AMD EPYC).", "relaxation of the sheet on the film with PET-MAD and D3, 16 runs (163 atoms): 320 to 909 s each on 4 vCPUs (AMD EPYC).", "r²SCAN+rVV10 relaxation of the stack in our DFT code, 16 runs (163 atoms): 74 to 170 s each on 16 vCPUs (AMD EPYC, Intel Xeon)."]}